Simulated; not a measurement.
{"formula": "KCrF6", "space_group": "R-3", "property": "infrared spectrum", "method": {"name": "r²SCAN+U (U = 1 eV on Cr), from the harmonic vibrations at Γ and the Born charges, with those charges from Berry phases, and with the electronic permittivity in HSE06", "program": "dft", "known_error": "In our tests of r²SCAN on 200 measured infrared and Raman lines of 41 crystals, half of the frequencies were within 1.6% and nine in ten within 7%, soft ones worst, but no intensity was compared with a measurement; none of those tests was on a magnet."}, "notes": ["In our tests HSE06's electronic permittivity was 5% below the measured one in MnO, and 7 to 25% below PBEsol+U's in four oxides.", "By symmetry, the optical modes are 3Ag + 3Eg, seen in Raman spectra alone; and 4Au + 4Eu, seen in infrared spectra alone.", "Only a few kinds of bond are examined in naming a mode's motion, so it may also stretch others.", "An imaginary frequency means that in r²SCAN+U the crystal would distort along that vibration.", "The lines are at their harmonic, transverse frequencies, and a negative one is imaginary. Stability away from Γ wasn't calculated. Intensities are areas, averaged over directions and for a mole of the formula as it's written. A relative one has the largest as 100, and is null where symmetry forbids the line. Brackets give the direction of the field that is absorbed. Only the main shares of the kinetic energy are given.", "The remaining notes are on the crystal's structure and ground state.", "In our tests on five chlorides and bromides, the gap in r²SCAN with a U was up to 1.5 eV too narrow. We have tested no fluoride, whose gap may be several eV too narrow.", "r²SCAN+U can choose the wrong magnetic order, or give one to a crystal that really has none."], "caution": "The crystal's structure or ground state is in some doubt; see the notes after the results.", "structure": {"cell": {"a": 7.3, "c": 7.15}, "sites": [["K", "3a", 0, 0, 0], ["Cr", "3b", 0, 0, 0.5], ["F", "18f", 0.0704, 0.2232, 0.6431]], "relaxed_in": "r²SCAN+U (U = 1 eV on Cr)", "starting_structure": "a calculated one from the Materials Project"}, "values": {"infrared_active_lines": 8, "strongest_line_cm-1": null, "as_calculated_for_the_unstable_structure": {"strongest_line_cm-1": 661, "its_intensity_km_per_mol": 1302, "total_intensity_km_per_mol": 2411, "highest_polar_longitudinal_frequency_cm-1": 757, "lines": [{"frequency_cm-1": -111, "symmetry": "Eg", "relative_intensity": null, "raman_active": true, "kinetic_energy": "F 100%"}, {"frequency_cm-1": 55, "symmetry": "Ag", "relative_intensity": null, "raman_active": true, "kinetic_energy": "F 100%", "motion": "turns CrF₆ groups"}, {"frequency_cm-1": 102, "symmetry": "Eu (⊥ c)", "relative_intensity": 10, "raman_active": false, "kinetic_energy": "K 80%, F 16%"}, {"frequency_cm-1": 114, "symmetry": "Au (∥ c)", "relative_intensity": 7, "raman_active": false, "kinetic_energy": "K 80%, F 16%"}, {"frequency_cm-1": 143, "symmetry": "Eg", "relative_intensity": null, "raman_active": true, "kinetic_energy": "F 100%", "motion": "turns CrF₆ groups"}, {"frequency_cm-1": 185, "symmetry": "Au (∥ c)", "relative_intensity": 0, "raman_active": false, "kinetic_energy": "F 100%", "motion": "bends CrF₆ groups"}, {"frequency_cm-1": 204, "symmetry": "Eu (⊥ c)", "relative_intensity": 2, "raman_active": false, "kinetic_energy": "F 96%", "motion": "bends CrF₆ groups"}, {"frequency_cm-1": 316, "symmetry": "Eu (⊥ c)", "relative_intensity": 7, "raman_active": false, "kinetic_energy": "F 73%, Cr 27%", "motion": "bends CrF₆ groups"}, {"frequency_cm-1": 328, "symmetry": "Ag", "relative_intensity": null, "raman_active": true, "kinetic_energy": "F 100%", "motion": "bends CrF₆ groups"}, {"frequency_cm-1": 346, "symmetry": "Au (∥ c)", "relative_intensity": 4, "raman_active": false, "kinetic_energy": "F 72%, Cr 28%", "motion": "bends CrF₆ groups"}, {"frequency_cm-1": 368, "symmetry": "Eg", "relative_intensity": null, "raman_active": true, "kinetic_energy": "F 100%", "motion": "bends CrF₆ groups"}, {"frequency_cm-1": 655, "symmetry": "Au (∥ c)", "relative_intensity": 56, "raman_active": false, "kinetic_energy": "F 56%, Cr 44%", "motion": "stretches Cr–F antisymmetrically"}, {"frequency_cm-1": 658, "symmetry": "Ag", "relative_intensity": null, "raman_active": true, "kinetic_energy": "F 100%", "motion": "stretches Cr–F symmetrically"}, {"frequency_cm-1": 661, "symmetry": "Eu (⊥ c)", "relative_intensity": 100, "raman_active": false, "kinetic_energy": "F 59%, Cr 41%", "motion": "stretches Cr–F antisymmetrically"}]}}, "ground_state": {"method": "r²SCAN+U", "program": "dft", "energy_above_hull_meV_per_atom": 0, "magnetic_order": "ferromagnetic", "kind_of_order_is_decided_in_this_method": false}, "notes_on_the_results": {"notes": ["No line or strength counts as a value, since the structure is unstable.", "The Born charges, as means over directions and each element's atoms, are 1.34 for K, 4.37 for Cr and −0.95 for F. A line's dipole needn't follow from the mean Born charges, since their principal values run from −1.84 to −0.48 for F.", "The remaining notes are on the crystal's structure and ground state.", "The magnetic order is undecided, since the lowest states are too close to rank with confidence."]}, "run_times": {"this_property": ["r²SCAN+U finite-difference Γ-point phonons with their ground state (8 atoms, 250 k-points, spin-polarised): 3.9 min on 16 vCPUs (AMD EPYC).", "r²SCAN+U single point with Berry-phase polarisation, 9 runs (8 atoms, 8×8×8 k-mesh, spin-polarised): 9 to 40 s each on 16 vCPUs (AMD EPYC), summing to 4.7 min.", "HSE06 single point (8 atoms, 81 k-points, spin-polarised): 57 s on 16 vCPUs (AMD EPYC).", "HSE06 DFPT permittivity and Born charges with their ground state (8 atoms, 81 k-points, further k-points of its own for the field's response, spin-polarised): 4.2 min on 16 vCPUs (Intel Xeon).", "Together these used 3.7 vCPU-hours."]}}